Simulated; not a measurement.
{"material": "amorphous In₁₁Se₅₀Te₃₉", "family": "infrared chalcogenide glasses", "design": {"base": "Se", "second": "In", "second_percent": 11, "third": "Te", "third_percent": 39, "fourth": null, "fourth_percent": 0}, "nominal_atomic_percent": {"In": 11.0, "Se": 50.0, "Te": 39.0}, "method": "One cell of this glass, which learned potentials quenched from the melt and DFT then relaxed. One cell's values scatter about the glass's. The melts were cooled under a load, which was chosen to bring six trial glasses near their measured densities. So fast a quench leaves more disorder than a real glass has, and the composition may really crystallise or unmix. VASP then calculated the cells in r²SCAN+rVV10 at one k-point, without spin. A cell counts as relaxed if no force is over 0.15 eV/Å. A learned potential proposes how the ions follow a strain or a field, and directions in which it slides are pinned. That can leave one cell's modulus a fifth too high. The moduli are Voigt's averages, an upper bound. Neighbours are counted within 0.4 Å of the sum of their covalent radii but not across four-membered rings, and their means are over the atoms. The mean bond length averages each kind of bond's median. The formation energy is from the elements' crystals and molecules, whose runs had their own cutoff and k-meshes, with no correction. The electrons' responses are plain r²SCAN's. The spectrum is of independent electrons on a finer mesh, with the empty bands raised by HSE06's shift. Tauc's line is fitted where α is 100,000 to 400,000 per cm. The index is at 1550 nm, from that spectrum alone. The index leaves out the defects' absorption, below the Tauc gap or under 0.25 eV in r²SCAN. A nearly gapless cell's index can be a fifth from the others'.", "check_against_measurements": {"summary": "Against measurements on chalcogenide films and glasses, this method's mean error, and its root-mean-square error in a change, were: density 3% low and 4% (32 cases, and 1 with no value); Young's modulus 14% low and 20% (32 cases); index 7% high and 11% (18 cases); dielectric constant κ 4% high and 24% (8 cases, and 2 with no value); Tauc gap 22% low and 29% (27 cases). Over amorphous materials of all sorts, they were 1% high and 2% for 50 bond lengths, and 1% high and 13% for 53 coordination numbers. Between like materials the Tauc gap did no better than predicting no change. There were too few cases to judge dielectric constant κ. No formation energy or thermal conductivity was compared.", "properties": {"density": {"bar": "met", "least_change_taken_as_resolved": "10%"}, "Young's modulus": {"bar": "missed, with an error in a change of 20%, against a bar of 13% and 44% for predicting no change", "least_change_taken_as_resolved": "22%"}, "refractive index": {"bar": "missed, with an error in a change of 11%, against a bar of 3.5% and 22% for predicting no change", "least_change_taken_as_resolved": "13%"}, "mean bond length": {"bar": "missed, with an error in a change of 2.7% among films, against a bar of 2% and 22% for predicting no change", "least_change_taken_as_resolved": "4%"}, "mean coordination number": {"bar": "missed, with an error in a change of 13% (15% among films), against a bar of 10% and 69% for predicting no change", "least_change_taken_as_resolved": "17%"}}, "failed": {"Tauc gap, between like materials": "an error in a change of 29%, against a bar of 9% and 24% for predicting no change"}}, "atoms_in_the_cell": {"In": 12, "Se": 51, "Te": 40}, "density_g_per_cm3": 5.22, "youngs_modulus_gpa": 15.913, "mean_coordination": 2.447, "mean_bond_length_angstrom": 2.636, "formation_energy_ev_per_atom": -0.082, "bulk_modulus_gpa": 14.944, "shear_modulus_gpa": 6.016, "failures": [], "structure_from_the_learned_potential": {"cubic_cell_side_angstrom": 14.801, "positions_angstrom": {"In": [[12.185, 3.561, 5.658], [11.255, 0.88, 2.71], [0.243, 11.065, 9.535], [1.71, 6.257, 8.901], [12.934, 7.717, 4.244], [13.085, 8.17, 8.312], [9.85, 8.007, 11.544], [11.707, 13.987, 14.184], [12.966, 2.39, 14.303], [11.156, 4.578, 9.578], [9.672, 7.076, 6.1], [12.774, 10.519, 0.14]], "Se": [[6.395, 9.076, 6.309], [3.125, 4.386, 7.621], [13.122, 7.983, 14.63], [9.958, 8.267, 14.122], [13.16, 3.142, 8.333], [9.343, 2.577, 14.253], [1.064, 12.041, 1.453], [11.47, 10.286, 11.526], [10.221, 13.581, 3.843], [13.674, 12.083, 13.014], [12.294, 0.886, 12.314], [6.885, 9.51, 13.176], [11.035, 3.87, 0.456], [10.417, 11.798, 0.182], [9.1, 5.163, 11.798], [6.04, 12.608, 11.423], [14.015, 5.323, 4.814], [2.565, 11.353, 10.663], [13.315, 0.422, 1.238], [13.631, 12.008, 2.159], [13.979, 8.981, 10.594], [14.244, 5.931, 7.737], [0.449, 3.505, 13.89], [4.483, 7.26, 6.48], [3.906, 4.612, 14.209], [10.691, 7.17, 9.236], [8.608, 6.576, 0.115], [5.039, 1.264, 4.198], [9.159, 6.837, 3.523], [6.115, 1.311, 14.569], [11.605, 8.837, 6.148], [7.019, 4.511, 8.465], [9.708, 2.381, 9.718], [12.47, 5.195, 11.832], [10.13, 4.631, 6.845], [13.872, 13.35, 9.094], [1.43, 14.605, 4.394], [0.197, 9.038, 3.378], [6.291, 2.244, 8.085], [10.188, 3.16, 3.468], [5.374, 10.839, 2.261], [7.382, 8.833, 10.967], [1.719, 5.825, 11.472], [11.211, 7.364, 2.36], [12.956, 1.138, 5.05], [7.882, 7.94, 7.75], [2.326, 0.709, 7.518], [8.819, 10.719, 3.327], [0.364, 9.802, 7.137], [9.472, 0.464, 0.508], [9.077, 13.953, 8.399]], "Te": [[3.551, 8.357, 8.648], [3.486, 4.584, 3.718], [3.556, 14.457, 2.896], [5.524, 1.5, 10.395], [14.278, 11.104, 5.027], [2.398, 8.261, 4.887], [13.892, 4.887, 2.205], [0.4, 0.07, 11.231], [12.426, 12.331, 7.089], [0.801, 7.513, 0.37], [3.961, 12.674, 14.271], [9.133, 11.589, 9.219], [6.37, 4.928, 4.553], [9.573, 11.838, 12.365], [5.28, 5.325, 10.064], [1.632, 2.121, 5.398], [6.131, 7.231, 14.073], [0.825, 13.489, 13.959], [3.579, 7.966, 11.922], [5.371, 13.39, 7.521], [2.384, 2.564, 9.25], [4.042, 0.546, 13.315], [5.258, 12.025, 4.944], [7.532, 0.08, 3.992], [6.347, 12.887, 1.019], [10.917, 14.7, 6.334], [7.581, 14.617, 11.4], [4.676, 3.098, 1.217], [6.207, 11.317, 9.136], [8.692, 2.168, 5.402], [7.91, 11.36, 5.642], [11.726, 1.049, 8.998], [7.184, 4.122, 2.044], [2.086, 9.464, 13.736], [2.872, 13.862, 10.387], [14.558, 3.866, 11.436], [3.553, 7.142, 2.632], [6.732, 4.672, 12.393], [7.25, 8.89, 2.591], [1.207, 3.151, 2.323]]}}, "structure_relaxed_by_dft": {"cubic_cell_side_angstrom": 14.953, "positions_angstrom": {"In": [[12.112, 3.717, 5.248], [11.128, 0.689, 2.692], [0.207, 11.15, 9.668], [1.748, 5.96, 8.831], [13.137, 7.961, 4.083], [13.227, 8.203, 8.412], [9.974, 8.861, 11.356], [11.809, 14.072, 14.241], [13.125, 2.288, 14.709], [11.47, 4.787, 9.691], [9.957, 7.211, 6.108], [12.875, 10.869, 0.371]], "Se": [[6.499, 9.271, 6.2], [3.007, 4.033, 7.553], [13.212, 8.274, 14.942], [10.12, 8.607, 13.955], [13.377, 3.301, 8.551], [9.464, 2.539, 14.504], [1.004, 12.294, 1.634], [11.636, 10.897, 11.336], [10.027, 13.845, 4.173], [13.905, 12.319, 13.303], [12.579, 1.0, 12.547], [6.53, 9.608, 12.816], [11.139, 3.792, 0.676], [10.525, 11.914, 0.204], [9.358, 5.24, 12.809], [5.875, 12.627, 11.46], [14.059, 5.475, 4.682], [2.462, 11.364, 10.985], [13.354, 0.295, 1.42], [13.763, 12.159, 2.468], [13.99, 9.089, 10.735], [14.363, 5.948, 7.743], [0.335, 3.689, 14.233], [4.549, 7.126, 6.693], [3.84, 4.699, 14.601], [10.722, 7.309, 9.321], [8.702, 6.82, 14.475], [4.877, 1.282, 4.277], [9.529, 6.733, 3.478], [6.098, 1.317, 14.876], [11.908, 9.0, 6.123], [7.008, 4.434, 8.44], [9.931, 2.684, 10.118], [12.851, 5.571, 11.876], [10.419, 4.766, 6.899], [14.247, 13.397, 8.677], [1.215, 14.681, 4.251], [0.375, 9.15, 3.259], [6.046, 2.196, 8.277], [10.189, 3.132, 3.283], [5.278, 10.818, 2.338], [7.436, 9.016, 10.705], [1.852, 4.716, 11.188], [11.494, 7.513, 2.088], [13.008, 1.288, 5.294], [8.064, 8.167, 7.597], [2.645, 0.446, 7.519], [8.983, 10.603, 3.282], [0.682, 9.598, 7.517], [9.588, 0.332, 0.433], [8.501, 14.559, 8.271]], "Te": [[3.72, 7.955, 8.983], [2.971, 4.394, 3.921], [3.51, 14.555, 2.963], [5.163, 1.583, 10.579], [0.522, 11.226, 5.572], [2.638, 8.131, 5.087], [14.047, 5.024, 2.081], [0.795, 0.095, 11.454], [13.234, 12.594, 6.466], [0.718, 7.875, 0.926], [3.949, 12.78, 14.388], [9.817, 12.638, 9.193], [6.67, 4.501, 4.806], [9.727, 12.545, 12.067], [5.927, 5.545, 10.427], [1.576, 1.838, 5.591], [5.437, 7.419, 13.646], [0.816, 13.798, 14.31], [2.839, 7.868, 12.677], [5.944, 13.774, 7.618], [2.217, 2.308, 9.288], [3.923, 0.635, 13.781], [5.383, 12.397, 4.361], [7.438, 0.084, 4.19], [6.451, 12.049, 0.428], [10.943, 0.291, 6.572], [7.193, 14.749, 11.715], [4.687, 3.117, 1.315], [6.327, 11.501, 9.119], [8.574, 2.404, 5.436], [7.909, 11.367, 5.569], [11.863, 1.258, 9.243], [7.002, 4.563, 2.109], [1.986, 9.883, 14.342], [3.027, 13.774, 10.382], [14.501, 3.712, 11.745], [3.641, 6.892, 2.847], [7.201, 3.974, 12.339], [7.734, 8.516, 2.745], [1.055, 3.097, 2.371]]}}, "run_times": ["melt and quench on a learned NEP in LAMMPS, and an anneal on PET-MAD-S 1.6, 6 runs (97 to 103 atoms): 929 to 1,430 s each on 4 vCPUs (AMD EPYC).", "r²SCAN+rVV10 relaxation in VASP, 6 runs (97 to 103 atoms): 775 to 4,400 s each on 16 vCPUs (AMD EPYC, Intel Xeon).", "r²SCAN response to a field in VASP, with no result, 3 runs: 103 to 190 s each on 16 vCPUs (AMD EPYC).", "r²SCAN+rVV10 elastic constants in VASP, 6 runs (97 to 103 atoms): 978 to 2,244 s each on 16 vCPUs (AMD EPYC).", "HSE06 levels in VASP, 4 runs (97 to 103 atoms): 173 to 356 s each on 16 vCPUs (AMD EPYC).", "r²SCAN optical spectrum in VASP, 4 runs (97 to 103 atoms): 669 to 1,127 s each on 16 vCPUs (AMD EPYC).", "r²SCAN response to a field in VASP (97 atoms): 8,225 s on 16 vCPUs (AMD EPYC).", "r²SCAN+rVV10 force constants in VASP (97 atoms): 497 s on 16 vCPUs (AMD EPYC)."]}